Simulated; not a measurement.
{"formula": "ScIrF6", "space_group": "R-3", "property": "relaxed structure and formation energy", "method": {"name": "r²SCAN", "program": "our DFT code", "known_error": "On oxides and halides in our tests, it missed measured formation enthalpies by 0.07 eV per atom and volumes by 1% on average. Its competing phases and elements may have used any of our builds. Put on one zero, their energies agreed within 0.13 meV per atom in nine of ten, but about one magnetic run in fifty ended in another state."}, "notes": ["A learned potential took the relaxation's first steps, and DFT finished it. No distortion of lower symmetry was looked for, except any that an order of spins or orbitals brings, so the crystal may be unstable against one.", "The values with spin–orbit coupling rest on a further run, with no atom moved. All the others leave it out. In our tests on six compounds, our DFT code and VASP differed by 0.01 eV per atom on average in the coupling's effect on the formation energy.", "The hull is built from a list of measured and predicted phases of these elements, in the same method. Most of those were relaxed by a learned potential and then loosely by DFT, which in a few left the potential's cell as it was.", "In our tests the cohesive energies of 22 transition metals missed by 0.4 eV per atom on average, and a compound carries its elements' errors in proportion.", "The formation energy is relative to hcp Sc (ferromagnetic in r²SCAN, unlike the real metal; the moments lower that metal by about 40 meV per Sc atom), fcc Ir and F₂ molecules.", "Our list of phases has no other structure of this formula, so none was compared.", "In our tests on compounds of Rh, Ir, Pd, Pt or Au with oxygen or a halogen, the gap in r²SCAN was typically 30 to 50% narrower than HSE06's, which may itself be too wide.", "With spin–orbit coupling a gap in r²SCAN is usually too narrow, so it needn't be nearer the real one than the gap without."], "structure": {"cell": {"a": 5.144, "c": 14.101}, "sites": [["Sc", "3a", 0, 0, 0], ["Ir", "3b", 0, 0, 0.5], ["F", "18f", 0.0029, 0.3694, 0.2502]], "relaxed_in": "r²SCAN", "before_relaxation": {"source": "a calculated one from the Alexandria database", "space_group": "R-3", "cell": {"a": 5.299, "c": 14.16}, "sites": [["Sc", "3a", 0, 0, 0], ["Ir", "3b", 0, 0, 0.5], ["F", "18f", 0.0026, 0.3834, 0.2502]]}}, "values": {"formation_energy_eV_per_atom": -2.876, "energy_above_hull_meV_per_atom": 20, "cohesive_energy_eV_per_atom": 4.93, "band_gap_eV": 2.58, "gap_is_direct": false, "least_direct_gap_eV": 2.65, "density_g_per_cm3": 5.41, "volume_Å3_per_atom": 13.46, "magnetic_order": "none", "formation_energy_with_spin_orbit_eV_per_atom": -2.892, "band_gap_with_spin_orbit_eV": 2.21, "least_direct_gap_with_spin_orbit_eV": 2.36, "dimensions_of_bonding": 3, "is_polar": false, "nearest_neighbours_Å": {"Ir–F": 2.0, "Sc–F": 2.02}, "neighbours": {"Sc": "6 F at 2.02 Å [ScF₆ octahedron]", "Ir": "6 F at 2.00 Å [IrF₆ octahedron]", "F": "1 Ir at 2.00 Å and 1 Sc at 2.02 Å (Ir–F–Sc 141°)"}, "shortest_distances_of_other_pairs_Å": {"Sc–Ir": 3.79}, "lowest_mixture_of_other_formulas": [{"formula": "IrF3", "space_group": "R-3c", "share_of_atoms": 0.5, "formation_energy_eV_per_atom": -1.534, "structure_is_from": "the Materials Project"}, {"formula": "ScF3", "space_group": "Pm-3m", "share_of_atoms": 0.5, "formation_energy_eV_per_atom": -4.256, "structure_is_from": "the Materials Project"}], "energy_above_that_mixture_meV_per_atom": 20}, "notes_on_the_results": {"notes": ["Through its 6 F, Sc shares corners with 6 Ir. Through its 6 F, Ir shares corners with 6 Sc.", "No moments survive from a start with parallel spins.", "The band gap is indirect, from the zone-boundary point k = (0, 0, 1.5) to a point near k = (0, 0.29, 0.57). The least direct gap lies at the zone-boundary point k = (0, 0.5, 1). Here k is in the reciprocal axes of the conventional cell."]}, "run_times": {"relaxation_and_ground_state": ["The learned potential PET-MAD, first guess at the structure, which DFT may not use (8 atoms): 17 s on 4 vCPUs (AMD EPYC).", "Our DFT code, r²SCAN single point, 3 runs (8 atoms): from 5 s (4×4×4 k-mesh) to 8 s (98 k-points, spin-polarised) on 4 vCPUs (AMD EPYC), summing to 20 s.", "Our DFT code, r²SCAN relaxation (8 atoms, 98 k-points, 6 steps): 11 s on 4 vCPUs (AMD EPYC).", "Our DFT code, r²SCAN single point with band energies, 2 runs (8 atoms, 98 k-points): 6 s (bands at 20 k-points) and 9 s (bands at 92 k-points) on 4 vCPUs (AMD EPYC).", "Our DFT code, r²SCAN+SOC single point with band energies (8 atoms, 4×4×4 k-mesh, bands at 8 k-points): 10 s on 4 vCPUs (AMD EPYC).", "Our DFT code, r²SCAN+SOC single point with band energies (8 atoms, 4×4×4 k-mesh, with a search for the band edges over many further k-points): 5 s on 16 vCPUs (AMD EPYC).", "Together these used 6.2 vCPU-minutes."]}}